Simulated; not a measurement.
{"formula": "NdSBr", "space_group": "P2_1/c", "property": "lattice thermal conductivity", "of": {"temperature_K": 600}, "method": {"name": "the phonons' Boltzmann equation with three-phonon, four-phonon and isotope scattering, and wave-like tunnelling between branches, on forces from r²SCAN+rVV10", "program": "Our DFT code, phono3py 4.13 and FourPhonon 1.3, with our own scripts for the force constants", "known_error": "In our test of r²SCAN near 300 K on 7 crystals with such strongly damped phonons, it was typically a factor of 1.4 from the measured value, and mostly too low."}, "notes": ["The conductivity is a mean over directions, for the perfect lattice as it is at 0 K, whether or not that survives to this temperature.", "The force constants were fitted to the forces in 118 randomly displaced supercells, with Born charges found by perturbation theory in our DFT code with r²SCAN.", "The strongest bonds set the cubic forces' share, which says little of a loosely held atom.", "The carriers' medians are weighted by the heat that each mode carries, and that of the free path needn't be the product of the other two. These medians follow whichever modes still carry the heat, so more scattering can raise them.", "Branches are counted from the lowest at each wavevector.", "The phonons' mesh has 729 wavevectors, and a listed mode's share of the heat is that of all its equivalent wavevectors together. The modes nearest Γ also stand for the longer waves that the mesh misses, so their shares, and those of the lowest frequencies, depend on the mesh.", "Tunnelling between branches is in the conductivity, and is left out of the shares of the heat and of the medians.", "The 4f levels of Nd, which scatter phonons and hold heat in a real crystal, are left out.", "Wavevectors q are in the reciprocal axes of the conventional cell.", "Our tests of these vibrations against measurement had no crystal with a partly filled 4f shell in the core.", "The remaining notes are on the crystal's structure and ground state.", "Nd is calculated as trivalent, with its 4f electrons held in the core, so their moment and levels are left out. Its PAW file is pslibrary's, regenerated with an added f projector that was set by agreement with VASP.", "The gap in r²SCAN+rVV10 is usually too narrow, but the 4f levels that are left out, above all Pr's and Tb's, can really lie inside a wide gap, and make the real one narrower still."], "caution": "Some of these results are doubtful; see the notes after them.", "structure": {"cell": {"a": 6.948, "b": 7.085, "c": 6.921, "beta": 99.15}, "sites": [["Nd", "4e", 0.1824, 0.036, 0.289], ["S", "4e", 0.0553, 0.7402, 0.5076], ["Br", "4e", 0.4137, 0.1126, 0.7154]], "relaxed_in": "r²SCAN+rVV10", "starting_structure": "a measured one from the Crystallography Open Database"}, "values": {"conductivity_W_per_m_K": 1.1, "conductivity_by_axis_W_per_m_K": {"a": 0.81, "b": 1.3, "c": 1.2}, "isotopically_pure_conductivity_W_per_m_K": 1.1, "conductivity_in_100_nm_grains_W_per_m_K": 0.95, "conductivity_by_axis_within_one_100_nm_grain_W_per_m_K": {"a": 0.67, "b": 1.1, "c": 1.0}, "frequency_below_which_heat_is_carried_in_100_nm_grains_cm-1": {"50%": 58, "90%": 252}, "percent_of_heat_by_the_lowest_three_branches_in_100_nm_grains": 48, "lattice_thermal_diffusivity_mm2_per_s": 0.74, "isochoric_heat_capacity_MJ_per_m3_K": 1.46, "heat_carriers": {"median_free_path_nm": 4.9, "median_speed_km_per_s": 1.7, "median_lifetime_ps": 3.1, "percent_of_heat_capacity_that_carries_half_the_heat": 2.3}, "frequency_below_which_heat_is_carried_cm-1": {"50%": 41, "90%": 244}, "percent_of_heat_by_frequency_cm-1": {"0 to 50": 54, "50 to 100": 19, "100 to 150": 9, "150 to 200": 1, "200 to 250": 7, "250 to 300": 7, "over 300": 3}, "percent_of_heat_by_branch": {"1": 21, "2": 21, "3": 14, "4": 1, "5": 1, "6": 2, "7 to 36": 39}, "modes_that_carry_the_most_heat": [{"branch": 3, "at": "q = (1/9, 0, 0)", "equivalent_wavevectors": 2, "frequency_cm-1": 19, "speed_km_per_s": 3.5, "lifetime_ps": 31, "percent_of_heat": 2.8}, {"branch": 3, "at": "q = (0, 1/9, 0)", "equivalent_wavevectors": 2, "frequency_cm-1": 24, "speed_km_per_s": 4.3, "lifetime_ps": 20, "percent_of_heat": 2.5}, {"branch": 2, "at": "q = (1/9, 1/9, 0)", "equivalent_wavevectors": 4, "frequency_cm-1": 16, "speed_km_per_s": 2.1, "lifetime_ps": 37, "percent_of_heat": 2.0}, {"branch": 2, "at": "q = (0, 1/9, 1/9)", "equivalent_wavevectors": 4, "frequency_cm-1": 18, "speed_km_per_s": 2.3, "lifetime_ps": 26, "percent_of_heat": 1.6}, {"branch": 2, "at": "q = (0, 0, 1/9)", "equivalent_wavevectors": 2, "frequency_cm-1": 12, "speed_km_per_s": 2.2, "lifetime_ps": 44, "percent_of_heat": 1.5}, {"branch": 1, "at": "q = (0, 1/9, 0)", "equivalent_wavevectors": 2, "frequency_cm-1": 12, "speed_km_per_s": 2.2, "lifetime_ps": 44, "percent_of_heat": 1.5}, {"branch": 1, "at": "q = (0, 0, 1/9)", "equivalent_wavevectors": 2, "frequency_cm-1": 9, "speed_km_per_s": 2.0, "lifetime_ps": 43, "percent_of_heat": 1.2}, {"branch": 3, "at": "q = (0, 1/9, 1/9)", "equivalent_wavevectors": 4, "frequency_cm-1": 29, "speed_km_per_s": 3.5, "lifetime_ps": 7.6, "percent_of_heat": 1.1}], "heat_capacity_weighted_anharmonic_linewidth_percent_of_frequency": 4.7, "cubic_forces_at_classical_thermal_displacements_percent_of_harmonic": 26, "four_phonon_percent_of_heat_carrying_phonons_scattering": 15, "tunnelling_percent_of_conductivity": 18}, "ground_state": {"method": "r²SCAN+rVV10", "program": "our DFT code", "energy_above_hull_meV_per_atom": 0, "magnetic_order_without_4f_moments": "none"}, "notes_on_the_results": {"notes": ["The conductivity would be 15% higher without four-phonon scattering, and unchanged in the relaxation-time approximation.", "Our own correction for the longest sound waves, which phono3py's mesh samples poorly, gives 9% of the conductivity.", "The grains' walls are taken to scatter every phonon. The conductivity in grains includes 0.20 W/(m K) of tunnelling, which was calculated again with the walls' scattering added to the modes' widths. The values by axis within one grain include tunnelling.", "Tunnelling isn't calculated again for the mean values without four-phonon scattering and with one isotope of each element, but is held at 0.20 W/(m K).", "By the fitted force constants, the lowest optical mode at Γ is 46 cm⁻¹, with 95% of its kinetic energy on Br; and the lowest mode of the waves that double the cell, at q = (1/2, 0, 0), is 29 cm⁻¹, moving the atoms mostly along c, with 76% of its kinetic energy on Nd and 17% on S. Under 40 cm⁻¹ the fit can be off by tens of cm⁻¹, and can hide a weak instability. A mode can be low because its atoms are heavy, so these shares needn't show which atom is held most loosely.", "At 600 K its phonons are strongly damped. Heat then also shifts their frequencies, which is left out, and can change the value by a third or more.", "A separate calculation of its harmonic spectrum, by frozen waves, found no imaginary mode at its own wavevectors."]}, "run_times": {"this_property": ["Drawing of randomly displaced supercells: 2 s on 4 vCPUs (AMD EPYC).", "Our DFT code, r²SCAN+rVV10 single point, 96 runs: from 9 s (48 atoms, 4 k-points) to 30 s (60 atoms, 2×2×2 k-mesh) on 16 vCPUs (AMD EPYC), summing to 21 min.", "Our DFT code, r²SCAN+rVV10 single point, 26 runs: from 18 s to 24 s (both of those: 36 atoms, 4 k-points) on 4 vCPUs (AMD EPYC), summing to 9.3 min.", "Our DFT code, r²SCAN DFPT permittivity and Born charges with their ground state (12 atoms, 48 k-points, 4×4×4 k-mesh for the field's response in a reduced basis, 240-point k-mesh for the sum of the electric susceptibility): 5.0 min on 4 vCPUs (Intel Xeon 6975P-C).", "phono3py and FourPhonon, phonon Boltzmann transport with three-phonon scattering and randomly sampled four-phonon processes, after a fit of force constants to given forces (12 atoms, 729 three-phonon q-points): 6.5 min on 16 vCPUs (AMD EPYC).", "Together these used 8.4 vCPU-hours."]}}